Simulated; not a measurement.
{"formula": "Sr5MnS6", "space_group": "C2/m", "property": "band gap and magnetic moments under pressure", "method": {"name": "r²SCAN+rVV10, from cells of slightly less and more volume with the shape and atoms relaxed, at 0 K", "program": "dft", "known_error": "In our tests of r²SCAN on nine mostly stiff crystals without moments, the gap's dE/d ln V was on average 1.0 eV from the measured one and its dE/dP 7 meV per GPa, though a soft crystal's error per GPa can be many times that, and those tests say nothing of a magnet's slopes."}, "notes": ["The remaining notes are on the crystal's structure and ground state.", "Without a U, the gap in r²SCAN+rVV10 of a compound with moments on an open d shell can be several times too narrow.", "r²SCAN+rVV10 can choose the wrong magnetic order, or give one to a crystal that really has none."], "structure": {"cell": {"a": 7.214, "b": 12.503, "c": 7.204, "beta": 109.49}, "sites": [["Sr", "2a", 0, 0, 0], ["Sr", "4g", 0, 0.3324, 0], ["Sr", "4h", 0, 0.1664, 0.5], ["Mn", "2d", 0, 0.5, 0.5], ["S", "4i", 0.2661, 0, 0.7366], ["S", "8j", 0.2378, 0.3421, 0.7396]], "relaxed_in": "r²SCAN+rVV10", "starting_structure": "a calculated one from the Alexandria database"}, "values": {"gap_slope_with_pressure_meV_per_GPa": -58.4, "gap_slope_with_log_volume_eV": 3.35, "least_direct_gap_slope_with_log_volume_eV": 3.5, "log_moment_slope_with_log_volume": 0.01, "hydrostatic_bulk_modulus_GPa": 57.4}, "ground_state": {"method": "r²SCAN+rVV10", "program": "dft", "energy_above_hull_meV_per_atom": 72, "band_gap_eV": 2.51, "magnetic_order": "antiferromagnetic"}, "notes_on_the_results": {"notes": ["With 2% less and more volume (steps of 0.02 in ln V), and the shape and atoms relaxed, in the same magnetic order, the pressure changes by +1.20 and −1.10 GPa, which is a bulk modulus of 57.4 GPa. Each 1% of volume changes a by 0.33%, b by 0.35% and c by 0.32%, and the angles too.", "The r²SCAN+rVV10 gap changes by −69 meV when squeezed and by +65 meV when stretched, so dE/d ln V is 3.35 eV and dE/dP is −58.4 meV per GPa.", "The least direct gap changes by −71 meV when squeezed and by +69 meV when stretched, so its dE/d ln V is 3.50 eV and its dE/dP is −61.0 meV per GPa.", "The integral of the spin density's size, which is 0.42 μB per atom, changes by −0.03% when squeezed and by +0.03% when stretched, so d ln m/d ln V is 0.01.", "The remaining notes are on the crystal's structure and ground state.", "The spins lie 7.2 Å or more apart and hardly couple, so they would be paramagnetic at all but the lowest temperatures."]}, "run_times": {"this_property": ["r²SCAN+rVV10 relaxation in a fixed cell, 7 runs (24 atoms, 75 k-points, spin-polarised): from 28 s (3 steps) to 50 s (4 steps) on 16 vCPUs (AMD EPYC), summing to 4.2 min.", "r²SCAN+rVV10 single point with band energies, 3 runs (24 atoms, 75 k-points, bands at 28 k-points, spin-polarised): 26 to 52 s each on 16 vCPUs (AMD EPYC), summing to 1.8 min.", "Together these used 95 vCPU-minutes."]}}